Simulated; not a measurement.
{"formula": "CaSnO3", "space_group": "R-3", "property": "point defect", "of": {"defect": "interstitial O"}, "method": {"name": "HSE06 supercell at one k-point, with the atoms held where r²SCAN left them after a search in PBEsol, and corrected for its size", "program": "VASP 6.6.1, with our DFT code for the band gap and the permittivities, and pydefect 0.10.1 for the correction", "known_error": "This sort of defect wasn't checked systematically, but donors' levels deeper than 0.1 eV were 0.3 eV from measured ones on average, and anion vacancies' 0.5 eV."}, "notes": ["VASP then ran HSE06 on six of the defect's structures and on the perfect cell, with the atoms held. Those are the states that were stable in r²SCAN or might become so, and the hybrid hasn't tested any other charge. The valence-band top is the perfect cell's highest level, moved by r²SCAN's step from its k-point to the true top, and the gap of 4.8 eV is HSE06's by our DFT code. These values leave out spin–orbit coupling, which hardly changes the ground state's gap.", "Each charge's spin was chosen in PBEsol, at a k-point that splits degenerate levels, so a higher one may be the true one. Only its likeliest places were calculated, so a lower one may have been missed. Only the nearest neighbours are listed, so longer bonds may be left out.", "The remaining notes are on the crystal's structure and ground state.", "A real form can lie above another if it is made at high pressure or temperature. DFT can also misrank two forms, as r²SCAN puts rutile above anatase, and hcp Co above bcc.", "The gap in r²SCAN is typically 20 to 30% too narrow, by our tests."], "caution": "Some of these results are doubtful; see the notes after them.", "structure": {"cell": {"a": 5.502, "c": 15.3}, "sites": [["Ca", "6c", 0, 0, 0.1376], ["Sn", "6c", 0, 0, 0.3456], ["O", "18f", 0.0195, 0.3885, 0.924]], "relaxed_in": "r²SCAN", "starting_structure": "a measured one from the Crystallography Open Database"}, "values": {"host_band_gap_eV": 4.79, "stable_charges": [3, 2, 1, 0, -2], "further_charges_may_be_stable": true, "transition_levels": [{"charges": "+3/+2", "above_valence_band_eV": 0.13, "below_conduction_band_eV": 4.67}, {"charges": "+2/+1", "above_valence_band_eV": 0.62, "below_conduction_band_eV": 4.17}, {"charges": "+1/0", "above_valence_band_eV": 1.11, "below_conduction_band_eV": 3.68}, {"charges": "0/-2", "above_valence_band_eV": 3.42, "below_conduction_band_eV": 1.38}]}, "ground_state": {"method": "r²SCAN", "program": "our DFT code", "energy_above_hull_meV_per_atom": 13, "magnetic_order": "none"}, "notes_on_the_results": {"notes": ["Charges from +4 to −2 were calculated, in a supercell of 60 atoms whose images lie 9.8 Å apart. There, at one mean-value k-point, away from Γ, VASP relaxed 24 defect structures with PBEsol, and then, with r²SCAN, the best at each charge that the defect held. A relaxation stops, often at its first step in the second functional, once it is predicted to gain under 4 meV more in the first or 8 meV in the second, and that gain is counted. One that runs out of steps may have up to 50 meV left. The size correction (after Kumagai and Oba) uses a static permittivity of 10.1.", "As the Fermi level rises through the gap, the defect's charge goes from +3 to +2, then +1, then 0, then −2. (+3/+2) lies 0.13 eV above the valence-band top and 4.67 eV below the conduction-band bottom. (+2/+1) lies 0.62 eV above the valence-band top and 4.17 eV below the conduction-band bottom. (+1/0) lies 1.11 eV above the valence-band top and 3.68 eV below the conduction-band bottom. (0/−2) lies 3.42 eV above the valence-band top and 1.38 eV below the conduction-band bottom. It takes more than one electron at once, but there the charge −1 lies 0.07 eV higher, so near that a negative U isn't shown.", "Counting from the valence-band top, the study from r²SCAN's energies, in the same gap, has (+3/+1) at 0.37 eV; (+1/0) at 1.21 eV; (0/−1) at 3.23 eV; (−1/−2) at 3.33 eV.", "At a charge of −2, it has 2 Sn at 2.14 to 2.23 Å, 2 Ca at 2.19 Å and 3 O at 2.40 to 2.53 Å, and one O atom has moved 0.9 Å away from it. At a charge of 0, it has 1 O at 1.52 Å. At a charge of +1, with one unpaired electron and 76% of the atoms' spin on two O, it has 1 O at 1.39 Å, and one O atom has moved 0.7 Å away from it. At a charge of +2, it has 2 O at 1.49 Å. At a charge of +3, with one unpaired electron and 66% of the atoms' spin on two O, it has 2 O at 1.41 Å.", "At a charge of +1, HSE06 leaves a force of 2.0 eV/Å, net of any in the perfect cell, on an atom, so that state might gain up to some tenths of an eV by relaxing.", "That near the valence-band top, and at so high a charge, (+3/+2) may not lie in the gap at all, given the error of the correction for the cell's size.", "In the study in r²SCAN, the last hole at a charge of +3 and +2 is bound hardly more deeply, if at all, than one that traps itself in the perfect crystal, which gains 0.66 eV with its self-interaction avoided. So it may belong or pass to the host, and those charges may not be stable. HSE06 often makes so wide a gap too narrow, by a few tenths of an eV or, in the widest, by over 2 eV, so levels may lie further from one edge or both than is given, and one just inside the true gap may be missed.", "The remaining notes are on the crystal's structure and ground state.", "The crystal lies 13 meV per atom above another structure of this formula, a measured one (COD 9015404) in space group Pnma."]}, "run_times": {"this_property": ["Our DFT code, HSE06 single point with band energies (10 atoms, 50 k-points, bands at 2 k-points): 24 s on 16 vCPUs (AMD EPYC).", "Our DFT code, r²SCAN single point with band energies (10 atoms, 196 k-points, bands at 4 k-points): 8 s on 4 vCPUs (AMD EPYC).", "Our DFT code, r²SCAN DFPT Γ-point phonons, permittivity and Born charges with their ground state (10 atoms, 4×4×4 k-mesh, further k-points of its own for the field's response): 13 s on 16 vCPUs (AMD EPYC).", "pydefect, finite-size charge corrections, 29 runs: 1 to 3 s each on 4 vCPUs (AMD EPYC), summing to 51 s.", "Its runs, timed or not, include those on the perfect crystal, and the semilocal search for the defect's structures."]}}